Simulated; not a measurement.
{"formula": "Mn5GeSi2", "space_group": "Amm2", "property": "Bader charges", "method": {"name": "r²SCAN, with Bader's analysis of the density", "program": "our DFT code", "known_error": "In our tests on over 100 crystals, our DFT code's and VASP's mean charges of an element differed by 0.01 e in the median, and by about 0.3 e at most, in perchlorates, where our DFT code's match a calculation with all the electrons."}, "notes": ["Sites are numbered by element in the order of the structure's list, and are given only where an element's atoms differ by 0.05 e or more.", "A Bader charge is not an oxidation state: in a salt it's usually smaller, and in an alloy it also counts how the atoms share the space.", "Our own script averages the atoms' charges, and gives any maximum of the density on a bond between two like atoms of a non-metal or metalloid to those atoms.", "Electrons between the atoms, as in an electride, count as an atom's unless the density has a maximum there.", "The remaining notes are on the crystal's structure and ground state.", "r²SCAN can give a metal moments that are too large, or that the real one lacks, and can choose the wrong order.", "r²SCAN's large moments on Mn made several metals' volumes over 5% too large in our tests."], "values": {"mean_charges_e": {"Mn": 0.41, "Ge": -0.72, "Si": -0.67}, "charges_of_unlike_sites_e": {"Mn1": 0.51, "Mn2": 0.5, "Mn3": 0.5, "Mn4": 0.49, "Mn5": 0.28}, "mean_basin_volumes_Å3": {"Mn": 11.7, "Ge": 15.9, "Si": 15.1}}, "structure": {"cell": {"a": 4.881, "b": 12.17, "c": 7.033}, "sites": [["Mn", "2a", 0, 0, 0.0072], ["Mn", "2b", 0.5, 0, 0.5], ["Mn", "4d", 0, 0.1183, 0.3792], ["Mn", "4e", 0.5, 0.1208, 0.1332], ["Mn", "8f", 0.253, 0.1649, 0.7528], ["Ge", "4d", 0, 0.1992, 0.0558], ["Si", "2a", 0, 0, 0.6557], ["Si", "2b", 0.5, 0, 0.8557], ["Si", "4e", 0.5, 0.1988, 0.4518]], "relaxed_in": "r²SCAN", "starting_structure": "a calculated one from the Materials Project"}, "ground_state": {"method": "r²SCAN", "program": "our DFT code", "energy_above_hull_meV_per_atom": 9, "magnetic_order": "ferromagnetic"}, "run_times": {"this_property": ["Our DFT code, r²SCAN single point with Bader charges (16 atoms, 420 k-points, spin-polarised): 96 s on 16 vCPUs (AMD EPYC)."]}}